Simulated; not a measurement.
{"formula": "Ti2Ni2GaBi", "space_group": "I-42d", "property": "electric field gradients and quadrupole couplings", "method": {"name": "r²SCAN", "program": "our DFT code", "known_error": "In our tests on 74 crystals, 83 quadrupole couplings of various elements lay typically 10% from the measured ones, and within 25% four times in five, though small ones can be far off."}, "notes": ["The gradients are for atoms at rest. Vzz is the tensor's principal value of largest size. A coupling is the size of eQVzz/h, for the isotope's tabulated quadrupole moment Q (Stone, IAEA, INDC(NDS)-0833, 2021, and for Bi arXiv:2503.19488). The gradients are calculated with harder PAW data than usual, which can change the gradients at elements other than Bi by about a tenth.", "Spin–orbit coupling is left out, which can move the gradients at and beside Bi. In our tests it moved some heavy elements' by next to nothing, and Bi's in Bi₂Se₃ by over half.", "The gradient at Ni is less sure than the known error says. In our repeats of gradients over 0.3 × 10²¹ V/m² that passed our other checks, our DFT code's and VASP's sizes differed by over a quarter at 17 of 48 sites of Ni and 12 of 44 of Ir, against 4% of all others.", "The remaining notes are on the crystal's structure and ground state.", "Without spin–orbit coupling, the gap in r²SCAN of a compound of Pb, Bi or Po can be far wider than the real one, as it is in PbTe and Bi₂Te₃."], "caution": "Some of these results are doubtful; see the notes after them.", "values": {"sites": {"Ti": {"Vzz_1e21_V_per_m2": 1.8, "asymmetry": 0.86, "isotope": "49Ti", "quadrupole_coupling_size_MHz": 10.8, "highest_NQR_line_MHz": 2.13}, "Ni": {"Vzz_1e21_V_per_m2": 4.25, "asymmetry": 0.96, "isotope": "61Ni", "quadrupole_coupling_size_MHz": 16.7, "highest_NQR_line_MHz": 9.51}, "Ga": {"Vzz_1e21_V_per_m2": -1.99, "asymmetry": 0.0, "isotope": "69Ga", "quadrupole_coupling_size_MHz": 8.22, "highest_NQR_line_MHz": 4.11}, "Bi": {"Vzz_1e21_V_per_m2": 8.39, "asymmetry": 0.0, "Vzz_axis": "along c", "isotope": "209Bi", "quadrupole_coupling_size_MHz": 85.6, "highest_NQR_line_MHz": 14.3}}}, "structure": {"cell": {"a": 5.861, "c": 11.673}, "sites": [["Ti", "8c", 0, 0, 0.24], ["Ni", "8d", 0.2344, 0.25, 0.125], ["Ga", "4a", 0, 0, 0], ["Bi", "4b", 0, 0, 0.5]], "relaxed_in": "r²SCAN", "starting_structure": "a calculated one from the Open Quantum Materials Database"}, "ground_state": {"method": "r²SCAN", "program": "our DFT code", "energy_above_hull_meV_per_atom": 0, "magnetic_order": "none"}, "notes_on_the_results": {"notes": ["By Löwdin's projections, Bi's p orbital along the axis of Vzz holds 1.28 electrons, and the two across it 1.28 each on average. These counts move charge from anions to cations, so they compare only between sites with like neighbours, and to about 0.03 electron. In our tests an imbalance of under 0.2 electron followed the gradient poorly.", "Where the asymmetry is near 1, Vzz's sign and axis say little."]}, "run_times": {"this_property": ["Our DFT code, r²SCAN single point with electric field gradients (12 atoms, 200 k-points, 800 eV cutoff): 74 s on 4 vCPUs (AMD EPYC).", "Our DFT code, r²SCAN single point (12 atoms, 200 k-points): 32 s on 4 vCPUs (AMD EPYC).", "Together these used 7.1 vCPU-minutes."]}}